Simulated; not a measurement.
{"formula": "HfTiBi4", "space_group": "I422", "property": "plasma frequency and Fermi velocity", "method": {"name": "r²SCAN+rVV10", "program": "The DFT code and BoltzTraP2 26.3.1", "known_error": "In our tests on 28 metals, its plasma frequencies missed the measured ones by 13% in the median and were mostly too high, most of all in the magnets Fe and FeSn, at 1.7 and 2.6 times the measured."}, "notes": ["BoltzTraP2 interpolated the bands from 834 irreducible k-points. The sums over the Fermi surface are at 300 K, without spin–orbit coupling. The plasma frequency is Drude's, unscreened. All electrons are taken to have one mean free path λ, which isn't calculated. Correlations that make electrons heavier are left out."], "caution": "The crystal's structure or ground state is in some doubt; see the notes after the results.", "values": {"plasma_frequency_eV": 2.41, "rms_fermi_velocity_1e5_m_per_s": 4.19, "resistivity_times_mean_free_path_1e-16_ohm_m2": 37.6, "lowest_plasma_frequency_eV": 2.06, "highest_plasma_frequency_eV": 2.98, "resistivity_times_mean_free_path_along_best_axis_1e-16_ohm_m2": 25.2, "resistivity_times_mean_free_path_along_worst_axis_1e-16_ohm_m2": 49.8}, "structure": {"cell": {"a": 7.053, "c": 6.012}, "sites": [["Hf", "2a", 0, 0, 0], ["Ti", "2b", 0, 0, 0.5], ["Bi", "8j", 0.1545, 0.6545, 0.25]], "relaxed_in": "r²SCAN+rVV10", "starting_structure": "a calculated one from the Open Quantum Materials Database"}, "ground_state": {"method": "r²SCAN+rVV10", "program": "dft", "energy_above_hull_meV_per_atom": 9, "magnetic_order": "none"}, "notes_on_the_results": {"notes": ["The plasma frequency is 2.06 eV in the ab plane and 2.98 along c, with a root mean square of 2.41. On their own k-mesh, these sums have 0.31 states per eV and atom at the Fermi level.", "The resistivity times λ is 49.8 × 10⁻¹⁶ Ω m² in the ab plane and 25.2 along c, with a harmonic mean of 37.6.", "The remaining notes are on the crystal's structure and ground state.", "Spin–orbit coupling takes the ground state's density of states at the Fermi level from 0.36 to 0.53 per eV per atom. So large a change may come from a sharp peak, and is then unreliable."]}, "run_times": {"this_property": ["r²SCAN+rVV10 single point with band energies, 2 runs (6 atoms, 7×7×7 k-mesh): 14 s (bands at 59 k-points) and 27 s (bands at 126 k-points) on 4 vCPUs (AMD EPYC).", "r²SCAN+rVV10 single point with band energies, 5 runs (6 atoms, 7×7×7 k-mesh): from 12 s (bands at 349 k-points) to 23 s (bands at 834 k-points) on 16 vCPUs (AMD EPYC), summing to 88 s.", "BoltzTraP2, band interpolation and Boltzmann transport, 4 runs (6 atoms, 5 bands): from 4 s (59 irreducible k-points) to 9 s (834 irreducible k-points) on 4 vCPUs (AMD EPYC), summing to 22 s.", "Together these used 28 vCPU-minutes."]}}